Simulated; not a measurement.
{"formula": "La2MnAu3Ge4", "space_group": "P-4m2", "property": "orbital make-up of the electronic states", "method": {"name": "r²SCAN, with Löwdin's projections of the states", "program": "our DFT code", "known_error": "In our tests on 61 crystals, our DFT code and VASP agreed within 0.05 eV on a centre and 1 point on a share nine times in ten, but another choice of orbitals often changes a share by 10 to 60% of itself, and typically moves a centre by 0.1 eV, or by 0.3 for an early metal's d and 0.7 for a metal's p."}, "notes": ["Our DFT code projects the states on free atoms' orbitals, made orthogonal by Löwdin's method, and our own script averages over energy, so counts and shares are approximate.", "A shell's centre is the mean energy of the middle 80% of its filled states, over all its element's atoms, and its marks are the means around their 10% and 90% points. Its count includes its share of the bonds, so a formally empty shell has one too.", "Energies are from the Fermi level, and states are counted down to −12 eV, or −17 for La 5d, Ge 4s and Ge 4p. A shell may have gaps between its marks, so its centre is a mean and needn't be a level. Weight in a distant band can pull a mark far out, and the centre too.", "Densities of states are of both spins, and are converged to about 5%, except beside narrow peaks and in dips. Those at the Fermi level are averaged over about 0.1 eV, so beside a steep edge they take in its tail.", "The rest of the states lies in shells that aren't named, such as most elements' outer s, or in no orbital, as between the atoms. Most metals' empty p shells aren't projected on, so their neighbours' counts and shares take in part of that weight.", "The d shell of La is wide enough to take in part of the neighbours' states, so its weight in the filled states and at the Fermi level can be too high.", "The f shell of La is empty in the free atom, so its count is mixed in from other states, and its weight in the filled states and at the Fermi level depends much on the projection.", "These states are calculated without spin–orbit coupling, which would split Au 5d.", "The remaining notes are on the crystal's structure and ground state.", "r²SCAN can give a metal moments that are too large, or that the real one lacks, and can choose the wrong order."], "caution": "The crystal's structure or ground state is in some doubt; see the notes after the results.", "structure": {"cell": {"a": 4.41, "c": 10.719}, "sites": [["La", "2g", 0, 0.5, 0.2515], ["Mn", "1a", 0, 0, 0], ["Au", "1b", 0.5, 0.5, 0], ["Au", "2g", 0, 0.5, 0.6309], ["Ge", "1c", 0.5, 0.5, 0.5], ["Ge", "1d", 0, 0, 0.5], ["Ge", "2g", 0, 0.5, 0.8676]], "relaxed_in": "r²SCAN", "starting_structure": "a calculated one from the Alexandria database"}, "values": {"filled_shells": {"La 5d": {"electrons_per_atom": 2.1, "centre_eV": -2.84, "lower_mark_eV": -8.1, "upper_mark_eV": -0.5}, "La 4f": {"electrons_per_atom": 0.2, "centre_eV": -1.93, "lower_mark_eV": -5.9, "upper_mark_eV": -0.3}, "Mn 3d": {"electrons_per_atom": 5.5, "centre_eV": -3.41, "lower_mark_eV": -4.6, "upper_mark_eV": -1.5}, "Au 5d": {"electrons_per_atom": 9.5, "centre_eV": -5.56, "lower_mark_eV": -6.7, "upper_mark_eV": -3.7}, "Ge 4s": {"electrons_per_atom": 1.5, "centre_eV": -8.8, "lower_mark_eV": -11.0, "upper_mark_eV": -2.8}, "Ge 4p": {"electrons_per_atom": 3.0, "centre_eV": -3.41, "lower_mark_eV": -6.8, "upper_mark_eV": -0.8}}, "states_at_the_fermi_level_per_eV_per_atom": 0.26, "mean_states_per_eV_per_atom_in_ranges_from_the_fermi_level": {"−1.5 to 0 eV": 0.41, "−0.3 to 0 eV": 0.27, "0 to 0.3 eV": 0.29, "0 to 1.5 eV": 0.5}, "shares_at_the_fermi_level_percent": {"Ge 4p": 35, "La 5d": 30, "Au 5d": 10, "Mn 3d": 7, "Ge 4s": 5, "La 4f": 5, "the rest": 8}, "states_at_the_fermi_level_per_eV_per_atom_of_its_element": {"La 5d": 0.39, "La 4f": 0.063, "Mn 3d": 0.18, "Au 5d": 0.091, "Ge 4s": 0.033, "Ge 4p": 0.23}}, "ground_state": {"method": "r²SCAN", "program": "our DFT code", "energy_above_hull_meV_per_atom": 10, "magnetic_order": "ferromagnetic", "kind_of_order_is_decided_in_this_method": false}, "notes_on_the_results": {"notes": ["Within 1.5 eV of the Fermi level the density of states, per eV and atom and averaged over about 0.1 eV, is highest (1.17) at the upper end of that range. Within 1.5 eV of the Fermi level it is lowest (0.24) at +0.05 eV.", "The remaining notes are on the crystal's structure and ground state.", "The magnetic order is undecided, since the lowest states are too close to rank with confidence."]}, "run_times": {"this_property": ["Our DFT code, r²SCAN single point with density of states, 2 runs (10 atoms, 1,350-point k-mesh for the density of states, spin-polarised): 1.7 min (256 k-points) and 2.3 min (720 k-points) on 16 vCPUs (AMD EPYC)."]}}